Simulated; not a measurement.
{"subject": "A step of wet etching: the Si–O bond of SiF₃–OSiH₃, attacked in water by H₃O⁺ (hydrolysis), with 4 further water molecules", "context": "The cluster is a free molecule that stands for one site of SiO₂, with no lattice to hold it. The etchant is met in acid baths. Clusters and etchants are crossed systematically, so this needn't be a workable etch, and one step's rate isn't a film's etch rate.", "cluster_smiles": "F[Si:1](F)(F)[O:2][SiH3]", "etchant_smiles": "[OH3+:3]", "numbered_atoms": "1 is the centre, 2 leaves it, and 3 or an atom like it attacks. Protons on N, O, S and halogens are free to move, so the names are of the starting forms.", "total_charge": 1, "method": {"search": "A learned potential (OrbMol-v2), with a correction for the solvent that we fitted to DFT, searched at random for the complexes, intermediates and saddles, with protons passing directly or by way of the other molecules. It kept only paths on which the named etchant breaks the named bond, though a water may bind the centre too, and which leave the cluster's other bonds whole. So an attack by another of the molecules, on another bond or on a capping group may be faster. Most of that search ran on a quicker network that we taught to copy the potential, which then refined the lowest. All structures are closed shells, so no path by way of radicals, or of the solid's own electrons and holes, was searched.", "structures_and_vibrations": "B3LYP-D4 in PySCF, in a C-PCM continuum of water with SMD's radii (but at least 2 Å for metals), then converged the lowest candidates, followed each saddle downhill to both its ends by relaxations in short steps, and gave the vibrations, by differences of its forces. Its basis is def2-SVP on H to F, and def2-TZVP on heavier atoms without the main groups' f functions, with diffuse functions on N, chalcogens and halogens. Every structure, vibration and energy here is from DFT or beyond. ", "energies": "Final energies are single points by PySCF, in the def2-TZVPD basis with density fitting, in SMD's continuum of water at 25 °C, with SMD18's radii for Br and I and at least 2 Å for each metal. Elements past Kr have def2's scalar-relativistic core potentials, and there is no other relativity, no spin–orbit coupling and no counterpoise correction. The second continuum is C-PCM, with 1.2 times the van der Waals radii (1.32 Å for H, and at least 2.4 Å for metals) and no surface tensions. The values in a vacuum are on the same structures. There most ions with two or more negative charges don't bind their last electrons, which only the basis holds in. CCSD(T) is a composite estimate of its basis limit in a vacuum, with ωB97M-V's solvation energy added: Hartree–Fock in quadruple zeta, MP2's correlation extrapolated from triple and quadruple zeta (both by PySCF), and Psi4's DLPNO-CCSD(T) less its local MP2 in triple zeta, with its normal cut-offs, but for a tight one on pairs and looser ones on triples. The bases are jun-cc-pV(n+d)Z for H, B to F and Al to Cl, cc-pwCVnZ for the d block, and aug-cc-pwCVnZ less its highest diffuse shell for the heavier p block, with core potentials from Cu on. The d block's outer cores and the heavier p block's d shells are correlated, and other cores are frozen. On 14 small reactions of ours, the local approximation was 0.014 eV (0.6% of their mean size) from canonical CCSD(T) on average, and at most 0.04 eV (3%), and bound every complex a little too weakly.", "charges_and_bond_orders": "Charges, Wiberg's bond orders (both in intrinsic atomic orbitals) and frontier levels are ωB97M-V's in SMD. Atoms are numbered by their lines in that point's own structure, and angles are in degrees.", "free_energies": "A free energy adds to each method's energy the zero-point and thermal terms of a rigid rotor and harmonic oscillator, with Grimme's free-rotor entropy for soft modes, at 1 mol/L. Each state is the lowest arrangement that was found for it, with no symmetry number or entropy of conformers, so values are for one bond. Changes of conformer and of hydrogen bonds, the moves of protons away from an intermediate's centre or within the reactants' and products' complexes, and a metal's uptake of water are all taken to be fast.", "barriers_and_rates": "The barrier is the largest rise in free energy along the path, from the separate reactants, their complex, or any intermediate that is reached before that rise's top. B3LYP-D4, with estimated thermal terms, judges which minima off the path are so reached. But where such a minimum seemed deep enough to raise the barrier, and its way in lay within about 30 kJ/mol of that top, ωB97M-V at 25 °C settles it for all methods. Every method's barrier is along the path that is lowest by ωB97M-V, which needn't be its own lowest. Rates are Eyring's, with no tunnelling or recrossing. The continuum is that of pure water at 25 °C at every temperature, which is a rough stand-in for a hot or concentrated bath, and its own entropy is counted in the energy. Bringing molecules together costs a gas's entropy here, so a barrier from the separate reactants probably grows too fast with temperature, by roughly 15 kJ/mol in 100 K, and these rates give no reliable activation energy."}, "known_errors": "These calculations missed their check against measurements, in every method. On 31 measured rates of molecules in water, ωB97M-V's barriers are 13 kJ/mol (17%) off on average, which is over a hundredfold in rate. It orders 49 of 53 clearly different pairs of molecules' rates rightly, but its differences are about as far off as the measured ones are large. Against 19 etch rates of Si, Ge and their compounds, each taken as one site's barrier, it's 27 kJ/mol (30%) off, and orders only 16 of 21 clear pairs rightly, so it doesn't predict selectivities. Its 22 activation energies are 30 kJ/mol (51%) too low on average. No molecule tested an oxidation, fluoride's attack on Si, or any bond of Si or Ge but Si–O, and nothing tested HfO₂, ZrO₂, a low-k film or any III–V compound but AlN. For Si–O bonds, ωB97M-V's barriers are 13 kJ/mol (19%) too high on average for four methylsiloxanes with H₃O⁺ and OH⁻, but 30 (30%) too low against six etch rates of silica. H₃O⁺ has to stay beside the bond, and one of its own few waters attacks, so its barrier is probably higher than in a bath. Water's own path also runs in such a bath, so a barrier above water's doesn't mean that this etchant slows the step. In our own tests, three new searches in place of the one, with an earlier and less thorough way of following them up, moved 102 barriers by 4 kJ/mol (6%) on average, 13 of them by over 10, and by at most 26. Converging and vibrating the structures again in a triple-zeta basis on every atom moved 21 smaller cases' barriers by 1.2 kJ/mol (1.4%) on average, and by at most 4. The forces leave out the grid's response. Adding it, on a finer grid, moved 34 structures' free energies by 0.3 kJ/mol on average (0.4% of a typical barrier), and by at most 3.", "separate_reactants": {"about": "The zero of every level is the cluster alone at 1 mol/L, and the etchant together with its waters at 1 mol/L, each in the continuum.", "cluster": {"centre": "Si2", "centre's_charge": 2.16, "centre's_neighbours": [{"atoms": "Si2–O5", "group": "O(Si), which leaves", "length_ang": 1.569, "bond_order": 0.81, "charge": -1.02, "hydrogen_bonds_accepted": 0}, {"atoms": "Si2–F1", "group": "F", "length_ang": 1.585, "bond_order": 0.66, "charge": -0.57, "hydrogen_bonds_accepted": 0, "angle_from_the_leaving_atom": 112}, {"atoms": "Si2–F3", "group": "F", "length_ang": 1.586, "bond_order": 0.66, "charge": -0.57, "hydrogen_bonds_accepted": 0, "angle_from_the_leaving_atom": 112}, {"atoms": "Si2–F4", "group": "F", "length_ang": 1.586, "bond_order": 0.66, "charge": -0.57, "hydrogen_bonds_accepted": 0, "angle_from_the_leaving_atom": 112}], "highest_filled_eV": -11.712, "lowest_empty_eV": 0.612}, "etchant_with_its_waters": {"molecules": "H₃O⁺ + 4 H₂O", "highest_filled_eV": -11.973}}, "mechanism": "associative: the centre takes a new group, and the bond breaks afterwards", "lowest_path_found": [{"point": "the reactants' complex", "molecules": "Si₂H₃OF₃ + H₃O⁺ + 4 H₂O", "free_energy_at_25_C_kJ_per_mol": {"ωB97M-V": 27.6, "PBE0-D3(BJ)": 29.2, "r²SCAN-D4": 25.5, "LC-ωPBE-D3(BJ)": 28.8, "CCSD(T)": 31.8, "ωB97M-V in C-PCM": 33.8}, "energy_without_thermal_terms_by_ωB97M-V_kJ_per_mol": -27.8, "centre": "Si2", "centre's_charge": 2.13, "centre's_neighbours": [{"atoms": "Si2–O5", "group": "O(Si), which leaves", "length_ang": 1.576, "bond_order": 0.8, "charge": -1.01, "hydrogen_bonds_accepted": 0}, {"atoms": "Si2–F1", "group": "F", "length_ang": 1.584, "bond_order": 0.66, "charge": -0.56, "hydrogen_bonds_accepted": 0, "angle_from_the_leaving_atom": 114}, {"atoms": "Si2–F3", "group": "F", "length_ang": 1.585, "bond_order": 0.66, "charge": -0.56, "hydrogen_bonds_accepted": 0, "angle_from_the_leaving_atom": 114}, {"atoms": "Si2–F4", "group": "F", "length_ang": 1.589, "bond_order": 0.66, "charge": -0.57, "hydrogen_bonds_accepted": 0, "angle_from_the_leaving_atom": 109}]}, {"point": "saddle 1", "what": "Between the two ends of its descents, Si2–O11 forms.", "unstable_mode_per_cm": "151i", "that_mode_mostly_changes": ["Si2–O11"], "free_energy_at_25_C_kJ_per_mol": {"ωB97M-V": 40.0, "PBE0-D3(BJ)": 41.5, "r²SCAN-D4": 38.7, "LC-ωPBE-D3(BJ)": 40.0, "CCSD(T)": 50.1, "ωB97M-V in C-PCM": 52.9}, "energy_without_thermal_terms_by_ωB97M-V_kJ_per_mol": -22.6, "centre": "Si2", "centre's_charge": 2.07, "centre's_neighbours": [{"atoms": "Si2–O5", "group": "O(Si), which leaves", "length_ang": 1.598, "bond_order": 0.75, "charge": -1.02, "hydrogen_bonds_accepted": 0}, {"atoms": "Si2–F1", "group": "F", "length_ang": 1.63, "bond_order": 0.6, "charge": -0.6, "hydrogen_bonds_accepted": 0, "angle_from_the_leaving_atom": 102}, {"atoms": "Si2–F3", "group": "F", "length_ang": 1.601, "bond_order": 0.64, "charge": -0.57, "hydrogen_bonds_accepted": 0, "angle_from_the_leaving_atom": 120}, {"atoms": "Si2–F4", "group": "F", "length_ang": 1.601, "bond_order": 0.64, "charge": -0.57, "hydrogen_bonds_accepted": 0, "angle_from_the_leaving_atom": 119}, {"atoms": "Si2–O11", "group": "OH₂", "length_ang": 2.194, "bond_order": 0.24, "charge": -0.68, "hydrogen_bonds_accepted": 1, "angle_from_the_leaving_atom": 82}]}, {"point": "intermediate 1", "what": "an adduct", "molecules": "Si₂H₅O₂F₃ + H₃O⁺ + 3 H₂O", "free_energy_at_25_C_kJ_per_mol": {"ωB97M-V": 35.0, "PBE0-D3(BJ)": 35.8, "r²SCAN-D4": 31.6, "LC-ωPBE-D3(BJ)": 34.6, "CCSD(T)": 44.7, "ωB97M-V in C-PCM": 51.1}, "energy_without_thermal_terms_by_ωB97M-V_kJ_per_mol": -35.9, "centre": "Si2", "centre's_charge": 2.04, "centre's_neighbours": [{"atoms": "Si2–O5", "group": "O(Si), which leaves", "length_ang": 1.659, "bond_order": 0.67, "charge": -1.0, "hydrogen_bonds_accepted": 1}, {"atoms": "Si2–F1", "group": "F", "length_ang": 1.622, "bond_order": 0.61, "charge": -0.59, "hydrogen_bonds_accepted": 0, "angle_from_the_leaving_atom": 118}, {"atoms": "Si2–F3", "group": "F", "length_ang": 1.671, "bond_order": 0.55, "charge": -0.61, "hydrogen_bonds_accepted": 0, "angle_from_the_leaving_atom": 94}, {"atoms": "Si2–F4", "group": "F", "length_ang": 1.621, "bond_order": 0.61, "charge": -0.59, "hydrogen_bonds_accepted": 0, "angle_from_the_leaving_atom": 118}, {"atoms": "Si2–O10", "group": "OH₂", "length_ang": 1.84, "bond_order": 0.45, "charge": -0.7, "hydrogen_bonds_accepted": 0, "angle_from_the_leaving_atom": 92}]}, {"point": "saddle 2", "what": "Between the two ends of its descents, H15 moves from O7 to O5 and H23 moves from O10 to O8.", "unstable_mode_per_cm": "92i", "that_mode_mostly_changes": ["O7–H15", "O5–H15"], "free_energy_at_25_C_kJ_per_mol": {"ωB97M-V": 55.8, "PBE0-D3(BJ)": 53.9, "r²SCAN-D4": 45.5, "LC-ωPBE-D3(BJ)": 51.5, "CCSD(T)": 66.9, "ωB97M-V in C-PCM": 68.6}, "energy_without_thermal_terms_by_ωB97M-V_kJ_per_mol": 6.0, "centre": "Si2", "centre's_charge": 2.05, "centre's_neighbours": [{"atoms": "Si2–O5", "group": "OH(Si), which leaves", "length_ang": 1.821, "bond_order": 0.46, "charge": -0.87, "hydrogen_bonds_accepted": 0}, {"atoms": "Si2–F1", "group": "F", "length_ang": 1.623, "bond_order": 0.61, "charge": -0.57, "hydrogen_bonds_accepted": 0, "angle_from_the_leaving_atom": 87}, {"atoms": "Si2–F3", "group": "F", "length_ang": 1.651, "bond_order": 0.57, "charge": -0.62, "hydrogen_bonds_accepted": 0, "angle_from_the_leaving_atom": 178}, {"atoms": "Si2–F4", "group": "F", "length_ang": 1.619, "bond_order": 0.61, "charge": -0.58, "hydrogen_bonds_accepted": 0, "angle_from_the_leaving_atom": 89}, {"atoms": "Si2–O10", "group": "OH₂", "length_ang": 1.686, "bond_order": 0.62, "charge": -0.75, "hydrogen_bonds_accepted": 0, "angle_from_the_leaving_atom": 88}], "other_changing_bonds": [{"atoms": "O5–H15", "length_ang": 1.106, "bond_order": 0.52}, {"atoms": "O7–H15", "length_ang": 1.348, "bond_order": 0.3}, {"atoms": "O8–H23", "length_ang": 1.389, "bond_order": 0.27}, {"atoms": "O10–H23", "length_ang": 1.081, "bond_order": 0.55}], "other_imaginary_modes_counted_as_real_per_cm": ["42i"]}, {"point": "intermediate 2", "what": "an adduct", "molecules": "Si₂H₅O₂F₃ + H₃O⁺ + 3 H₂O", "free_energy_at_25_C_kJ_per_mol": {"ωB97M-V": 42.0, "PBE0-D3(BJ)": 40.4, "r²SCAN-D4": 37.1, "LC-ωPBE-D3(BJ)": 38.0, "CCSD(T)": 53.6, "ωB97M-V in C-PCM": 53.5}, "energy_without_thermal_terms_by_ωB97M-V_kJ_per_mol": -19.4, "centre": "Si2", "centre's_charge": 2.04, "centre's_neighbours": [{"atoms": "Si2–O5", "group": "OH(Si), which leaves", "length_ang": 1.836, "bond_order": 0.44, "charge": -0.87, "hydrogen_bonds_accepted": 0}, {"atoms": "Si2–F1", "group": "F", "length_ang": 1.621, "bond_order": 0.61, "charge": -0.59, "hydrogen_bonds_accepted": 0, "angle_from_the_leaving_atom": 88}, {"atoms": "Si2–F3", "group": "F", "length_ang": 1.665, "bond_order": 0.56, "charge": -0.62, "hydrogen_bonds_accepted": 0, "angle_from_the_leaving_atom": 178}, {"atoms": "Si2–F4", "group": "F", "length_ang": 1.629, "bond_order": 0.59, "charge": -0.58, "hydrogen_bonds_accepted": 0, "angle_from_the_leaving_atom": 86}, {"atoms": "Si2–O11", "group": "OH", "length_ang": 1.66, "bond_order": 0.69, "charge": -0.86, "hydrogen_bonds_accepted": 1, "angle_from_the_leaving_atom": 88}]}, {"point": "saddle 3", "what": "Between the two ends of its descents, Si2–O5 breaks.", "unstable_mode_per_cm": "72i", "that_mode_mostly_changes": ["Si2–O5"], "free_energy_at_25_C_kJ_per_mol": {"ωB97M-V": 48.2, "PBE0-D3(BJ)": 51.2, "r²SCAN-D4": 45.2, "LC-ωPBE-D3(BJ)": 53.7, "CCSD(T)": 56.0, "ωB97M-V in C-PCM": 59.0}, "energy_without_thermal_terms_by_ωB97M-V_kJ_per_mol": -14.3, "centre": "Si2", "centre's_charge": 2.1, "centre's_neighbours": [{"atoms": "Si2–O5", "group": "OH(Si), which leaves", "length_ang": 2.672, "bond_order": 0.09, "charge": -0.89, "hydrogen_bonds_accepted": 0}, {"atoms": "Si2–F1", "group": "F", "length_ang": 1.589, "bond_order": 0.65, "charge": -0.57, "hydrogen_bonds_accepted": 0, "angle_from_the_leaving_atom": 75}, {"atoms": "Si2–F3", "group": "F", "length_ang": 1.6, "bond_order": 0.64, "charge": -0.58, "hydrogen_bonds_accepted": 0, "angle_from_the_leaving_atom": 175}, {"atoms": "Si2–F4", "group": "F", "length_ang": 1.59, "bond_order": 0.65, "charge": -0.56, "hydrogen_bonds_accepted": 0, "angle_from_the_leaving_atom": 75}, {"atoms": "Si2–O11", "group": "OH", "length_ang": 1.595, "bond_order": 0.82, "charge": -0.9, "hydrogen_bonds_accepted": 1, "angle_from_the_leaving_atom": 81}]}, {"point": "the products' complex", "molecules": "SiHOF₃ + SiH₄O + H₃O⁺ + 3 H₂O", "energy_without_thermal_terms_by_ωB97M-V_kJ_per_mol": -18.4, "centre": "Si2", "centre's_charge": 2.13, "centre's_neighbours": [{"atoms": "Si2–O5", "group": "OH(Si), which leaves", "length_ang": 3.439, "bond_order": 0, "charge": -0.89, "hydrogen_bonds_accepted": 1}, {"atoms": "Si2–F1", "group": "F", "length_ang": 1.587, "bond_order": 0.65, "charge": -0.57, "hydrogen_bonds_accepted": 0}, {"atoms": "Si2–F3", "group": "F", "length_ang": 1.587, "bond_order": 0.66, "charge": -0.56, "hydrogen_bonds_accepted": 0}, {"atoms": "Si2–F4", "group": "F", "length_ang": 1.585, "bond_order": 0.66, "charge": -0.57, "hydrogen_bonds_accepted": 0}, {"atoms": "Si2–O7", "group": "OH", "length_ang": 1.59, "bond_order": 0.84, "charge": -0.91, "hydrogen_bonds_accepted": 1}]}], "barrier": {"range_over_the_methods_kJ_per_mol": 23.1, "that_range_as_percent_of_ωB97M-V's_barrier": 41, "by_ωB97M-V_it_runs": "from the separate reactants to saddle 2", "its_parts_by_ωB97M-V_kJ_per_mol": {"energy_in_a_vacuum": 28.7, "the_continuum": -22.7, "zero_point_energy": -3.7, "thermal_enthalpy": -1.6, "minus_T_times_entropy": 55.1}, "the_same_rise_by_the_structures'_B3LYP-D4_kJ_per_mol": 55.7}, "rates": [{"celsius": 25, "barrier_by_ωB97M-V_kJ_per_mol": 55.8, "log10_of_the_rate_per_second_with_1_mol_per_L_of_etchant": {"ωB97M-V": 3.0, "PBE0-D3(BJ)": 3.4, "r²SCAN-D4": 4.8, "LC-ωPBE-D3(BJ)": 3.4, "CCSD(T)": 1.1, "ωB97M-V in C-PCM": 0.8}, "log10_of_the_dilute_rate_constant_from_the_separate_reactants_by_ωB97M-V_L_per_mol_s": 3.0}, {"celsius": 80, "barrier_by_ωB97M-V_kJ_per_mol": 66.2, "log10_of_the_rate_per_second_with_1_mol_per_L_of_etchant": {"ωB97M-V": 3.1, "PBE0-D3(BJ)": 3.3, "r²SCAN-D4": 4.6, "LC-ωPBE-D3(BJ)": 3.4, "CCSD(T)": 1.4, "ωB97M-V in C-PCM": 1.2}}, {"celsius": 160, "barrier_by_ωB97M-V_kJ_per_mol": 81.4, "log10_of_the_rate_per_second_with_1_mol_per_L_of_etchant": {"ωB97M-V": 3.1, "PBE0-D3(BJ)": 3.4, "r²SCAN-D4": 4.4, "LC-ωPBE-D3(BJ)": 3.4, "CCSD(T)": 1.8, "ωB97M-V in C-PCM": 1.6}}], "other_minima": [{"point": "intermediate 3", "what": "an adduct", "molecules": "Si₂H₄O₂F₃⁻ + 2 H₃O⁺ + 2 H₂O", "free_energy_at_25_C_kJ_per_mol": {"ωB97M-V": 45.8, "PBE0-D3(BJ)": 46.7, "r²SCAN-D4": 40.4, "LC-ωPBE-D3(BJ)": 46.7, "CCSD(T)": 60.1, "ωB97M-V in C-PCM": 75.2}, "energy_without_thermal_terms_by_ωB97M-V_kJ_per_mol": -34.4, "centre": "Si2", "centre's_charge": 2.01, "centre's_neighbours": [{"atoms": "Si2–O5", "group": "O(Si), which leaves", "length_ang": 1.681, "bond_order": 0.64, "charge": -0.99, "hydrogen_bonds_accepted": 1}, {"atoms": "Si2–F1", "group": "F", "length_ang": 1.702, "bond_order": 0.51, "charge": -0.63, "hydrogen_bonds_accepted": 0, "angle_from_the_leaving_atom": 91}, {"atoms": "Si2–F3", "group": "F", "length_ang": 1.634, "bond_order": 0.61, "charge": -0.59, "hydrogen_bonds_accepted": 0, "angle_from_the_leaving_atom": 118}, {"atoms": "Si2–F4", "group": "F", "length_ang": 1.694, "bond_order": 0.5, "charge": -0.62, "hydrogen_bonds_accepted": 1, "angle_from_the_leaving_atom": 91}, {"atoms": "Si2–O9", "group": "OH", "length_ang": 1.684, "bond_order": 0.66, "charge": -0.85, "hydrogen_bonds_accepted": 1, "angle_from_the_leaving_atom": 120}]}], "net_reaction": {"about": "That bond's reaction with the neutral reagent, between separate molecules in the continuum with no explicit water, each at 1 mol/L but for water, which is pure. Against eight measured equilibria, ωB97M-V's net reactions are 28 kJ/mol (109%) too favourable for the four in which HF replaces a borate's OH, and 6 (47%) off on average for the rest.", "smiles": "F[Si](F)(F)O[SiH3] + O >> O[SiH3] + O[Si](F)(F)F", "free_energy_at_25_C_kJ_per_mol": {"ωB97M-V": 1.5, "PBE0-D3(BJ)": 1.7, "r²SCAN-D4": 0.1, "LC-ωPBE-D3(BJ)": 3.7, "CCSD(T)": 4.0, "ωB97M-V in C-PCM": 2.2}, "energy_without_thermal_terms_by_ωB97M-V_kJ_per_mol": 16.2}, "other_saddles_or_held_points": {"about": "These are the structures' own B3LYP-D4 energies, with no thermal terms, above the reactants' complex. None is on the paths above.", "list": [{"between": ["intermediate 3", "intermediate 1"], "is_a_saddle": true, "energy_kJ_per_mol": 15.0, "changing_bonds_ang": ["O–H 1.34", "O–H 1.10", "O–H 1.21", "O–H 1.21"]}, {"between": ["intermediate 1", "an adduct"], "is_a_saddle": true, "energy_kJ_per_mol": 24.6, "changing_bonds_ang": ["Si–O 2.64", "O–H 1.07", "O–H 1.41"]}, {"between": ["the products' complex", "an adduct"], "is_a_saddle": true, "energy_kJ_per_mol": 36.3, "changing_bonds_ang": ["Si–O 2.81"]}, {"between": ["intermediate 2", "an adduct"], "is_a_saddle": true, "energy_kJ_per_mol": 37.9, "changing_bonds_ang": ["Si–O 2.95"]}, {"between": ["intermediate 1", "an adduct"], "is_a_saddle": true, "energy_kJ_per_mol": 39.9, "changing_bonds_ang": ["Si–O 2.56", "O–H 1.54", "O–H 1.03"]}, {"between": ["intermediate 3", "an adduct"], "is_a_saddle": true, "energy_kJ_per_mol": 41.0, "changing_bonds_ang": ["Si–O 2.65", "O–H 1.08", "O–H 1.40"]}, {"between": ["intermediate 3", "an adduct"], "is_a_saddle": true, "energy_kJ_per_mol": 42.1, "changing_bonds_ang": ["Si–O 3.04", "O–H 1.08", "O–H 1.39"]}, {"between": ["the products' complex", "an adduct"], "is_a_saddle": true, "energy_kJ_per_mol": 45.6, "changing_bonds_ang": ["Si–O 2.79", "O–H 1.18", "O–H 1.23"]}]}, "starts_in_the_search": 9183, "series": ["Si–OSiH₃, with OH or F on the centre, in which what changes is the number of F groups on the centre", "Si–OSiH₃, with F or OSiH₃ on the centre, in which what changes is the number of OSiH₃ groups on the centre", "SiF₃ bound to another Si through O, in which what changes is the group that leaves", "Si–OSiH₃, with F or CH₃ on the centre, in which what changes is the number of CH₃ groups on the centre", "SiF₃ bound to SiH₃ through a bridge, in which what changes is the bridge", "SiF₃–OSiH₃ with each etchant"], "structures_ang": {"the separate cluster": ["F -0.840 -1.371 2.127", "Si -1.008 -0.107 1.184", "F -0.867 1.173 2.108", "F -2.503 -0.129 0.655", "O 0.038 -0.112 0.014", "Si 1.081 0.096 -1.262", "H 1.416 1.532 -1.351", "H 0.395 -0.367 -2.486", "H 2.287 -0.714 -0.989"], "the reactants' complex": ["F 1.301 -0.382 1.113", "Si 2.154 0.719 0.359", "F 2.868 0.021 -0.872", "F 3.318 1.108 1.368", "O 1.340 2.014 -0.023", "Si 0.319 2.908 -0.989", "O -1.156 -2.634 1.159", "O -1.457 1.421 2.269", "O 0.592 -2.857 -0.978", "O -0.121 -0.254 -1.479", "O -1.878 -0.307 0.390", "H 0.577 4.326 -0.662", "H 0.634 2.634 -2.407", "H -1.078 2.551 -0.674", "H -1.661 -1.243 0.764", "H -1.846 -3.315 1.124", "H -0.527 -2.852 0.429", "H -0.556 1.416 2.630", "H -1.606 2.335 1.978", "H 0.415 -3.548 -1.636", "H 1.531 -2.960 -0.751", "H 0.161 -1.200 -1.444", "H -0.427 -0.100 -2.386", "H -1.222 -0.188 -0.389", "H -1.673 0.385 1.110"], "saddle 1": ["F 0.121 -3.533 0.645", "Si 0.828 -2.082 0.418", "F 1.189 -1.801 1.952", "F 2.056 -2.596 -0.471", "O -0.346 -1.259 -0.287", "Si -1.844 -1.102 -0.966", "O 0.334 1.635 1.439", "O -0.447 2.593 -0.774", "O 1.298 0.934 -2.157", "O -1.487 0.393 2.756", "O 1.864 -0.159 0.211", "H -1.679 -0.442 -2.280", "H -2.672 -0.263 -0.071", "H -2.461 -2.437 -1.134", "H -0.069 2.057 0.579", "H 0.985 0.953 1.098", "H -0.404 1.132 1.946", "H 0.085 2.036 -1.392", "H -1.376 2.434 -1.006", "H 1.762 0.221 -0.710", "H 2.004 1.389 -2.645", "H -2.282 0.243 2.217", "H -1.184 -0.496 3.006", "H 2.814 -0.157 0.416", "H 0.911 0.307 -2.790"], "intermediate 1": ["F -1.407 -2.548 -0.396", "Si -1.852 -1.048 0.032", "F -2.962 -1.652 1.125", "F -3.004 -0.204 -0.736", "O -0.958 -0.264 1.188", "Si -1.104 -0.312 2.865", "O 0.787 1.671 0.488", "O 2.920 0.536 -0.130", "O -0.420 2.123 -1.805", "O -0.728 -0.487 -1.313", "O 1.676 -1.539 -1.414", "H 0.032 0.493 3.365", "H -2.384 0.295 3.284", "H -0.996 -1.707 3.341", "H 0.402 2.014 -0.375", "H 1.716 1.210 0.258", "H 0.165 0.939 0.766", "H 2.604 -0.283 -0.584", "H 3.431 0.237 0.640", "H 0.098 2.357 -2.593", "H -1.202 2.701 -1.817", "H 0.198 -0.884 -1.364", "H -0.681 0.479 -1.562", "H 1.969 -1.737 -2.319", "H 1.697 -2.392 -0.947"], "saddle 2": ["F 2.216 0.419 -1.847", "Si 1.085 0.882 -0.779", "F 0.942 2.366 -1.489", "F 1.528 1.518 0.643", "O 1.239 -0.776 -0.042", "Si 2.015 -2.153 -0.686", "O -0.084 -1.142 1.989", "O -1.787 -1.413 -0.218", "O -0.253 1.265 3.053", "O -0.551 0.563 -1.033", "O -2.192 2.118 -2.103", "H 1.494 -2.394 -2.045", "H 3.473 -1.930 -0.688", "H 1.636 -3.238 0.242", "H 0.692 -0.943 0.904", "H 0.309 -1.765 2.621", "H -2.018 2.236 -3.052", "H -2.740 -1.234 -0.166", "H -1.476 -1.513 0.707", "H 0.263 1.787 2.416", "H -0.187 -0.260 2.462", "H -1.199 1.254 -1.490", "H -1.093 -0.310 -0.698", "H -1.144 1.649 3.027", "H -2.170 3.014 -1.727"], "intermediate 2": ["F -2.195 1.650 1.899", "Si -1.685 1.836 0.372", "F -2.019 3.468 0.390", "F -2.753 1.586 -0.832", "O -1.375 0.027 0.321", "Si -1.873 -1.104 -0.845", "O 1.451 -0.765 -2.778", "O -0.193 -0.928 2.249", "O 1.889 0.499 -0.597", "O 2.372 -1.149 1.371", "O -0.068 2.060 0.069", "H -1.130 -2.335 -0.506", "H -3.330 -1.316 -0.734", "H -1.501 -0.601 -2.180", "H -0.842 -0.375 1.186", "H 0.655 -0.443 -3.233", "H 2.610 -2.052 1.099", "H -0.246 -0.350 3.028", "H 0.769 -1.015 2.030", "H 1.675 -0.021 -1.458", "H 1.091 1.068 -0.333", "H 3.095 -0.852 1.949", "H 1.290 -1.712 -2.637", "H 2.085 -0.157 0.149", "H 0.227 2.983 0.022"], "saddle 3": ["F -1.128 -1.072 1.932", "Si 0.408 -0.753 2.183", "F 0.838 -1.921 3.189", "F 0.559 0.557 3.071", "O -0.477 1.239 0.637", "Si -0.819 2.744 1.249", "O 0.688 -2.979 -0.918", "O 1.782 0.638 -1.196", "O -2.160 -0.027 -1.128", "O -0.008 -0.944 -2.274", "O 1.397 -0.924 0.944", "H -1.763 2.663 2.391", "H 0.463 3.325 1.703", "H -1.418 3.592 0.188", "H -1.124 0.832 0.014", "H 0.249 -1.823 -1.786", "H 1.378 -3.524 -1.328", "H 2.678 0.667 -1.571", "H 1.505 1.562 -1.078", "H -2.730 -0.692 -0.706", "H -2.749 0.505 -1.688", "H 0.685 -0.273 -1.973", "H -0.889 -0.629 -1.883", "H 1.125 -2.504 -0.183", "H 1.511 -0.259 0.211"], "the products' complex": ["F 1.406 -1.214 1.270", "Si 0.186 -2.178 0.950", "F 0.538 -2.928 -0.403", "F 0.185 -3.274 2.096", "O 0.786 0.026 -1.621", "Si 1.807 -0.801 -2.634", "O -1.230 -1.455 0.942", "O -1.615 0.692 2.847", "O -1.769 0.255 -0.965", "O 1.465 1.846 0.305", "O -1.101 2.074 0.772", "H 2.461 0.126 -3.592", "H 2.858 -1.509 -1.863", "H 0.961 -1.767 -3.366", "H -1.529 -0.852 0.192", "H -0.916 0.165 -1.466", "H 1.141 0.682 -0.972", "H -2.503 0.217 -1.597", "H -2.490 0.852 3.238", "H -1.671 -0.189 2.426", "H -1.318 1.582 1.657", "H 1.938 2.658 0.056", "H 1.976 1.461 1.038", "H -1.469 1.476 0.042", "H -0.095 2.053 0.651"], "intermediate 3": ["F 1.950 -0.363 -2.400", "Si 0.814 -1.193 -1.443", "F 0.842 -2.422 -2.519", "F -0.277 -2.076 -0.495", "O -0.321 0.029 -1.656", "Si -0.357 1.250 -2.803", "O -1.396 -1.521 1.905", "O 0.211 1.982 1.732", "O 1.855 -1.136 -0.120", "O 1.004 -0.499 2.209", "O -1.686 0.655 0.515", "H -0.197 0.681 -4.159", "H 0.689 2.261 -2.533", "H -1.693 1.871 -2.665", "H -1.204 -2.133 1.167", "H -1.236 0.361 -0.343", "H -2.001 -1.971 2.516", "H -0.019 2.570 2.472", "H 0.788 2.502 1.146", "H 1.388 -0.789 1.297", "H 2.702 -0.696 -0.293", "H 0.802 0.484 2.120", "H 0.104 -0.948 2.274", "H -1.741 -0.169 1.104", "H -1.022 1.270 0.972"]}, "run_times": ["search by a learned potential (OrbMol-v2) plus a model of solvation (25 atoms): 1,005 s on 32 vCPUs (Intel Xeon).", "convergence of saddles, with the descents to their ends, by B3LYP-D4 in C-PCM water, in PySCF, 15 runs (25 atoms): 319 to 1,376 s each on 8 vCPUs (AMD EPYC, Intel Xeon).", "relaxation of the lowest candidates by B3LYP-D4 in C-PCM water, in PySCF, 5 runs (25 atoms): 295 to 459 s each on 8 vCPUs (AMD EPYC, Intel Xeon).", "vibrations by B3LYP-D4 in C-PCM water, in PySCF, 8 runs (25 atoms): 611 to 869 s each on 16 vCPUs (AMD EPYC).", "def2-TZVPD single points in PySCF, in four functionals in SMD water, and in ωB97M-V also in C-PCM and a vacuum, 19 runs (3 to 25 atoms): 18 to 1,007 s each on 4 vCPUs (AMD EPYC).", "search by a learned potential (OrbMol-v2) plus a model of solvation, 4 runs (3 to 9 atoms): 10 to 175 s each on 4 vCPUs (AMD EPYC).", "relaxation of the lowest candidates by B3LYP-D4 in C-PCM water, in PySCF, 5 runs (3 to 16 atoms): 16 to 142 s each on 4 vCPUs (AMD EPYC).", "vibrations by B3LYP-D4 in C-PCM water, in PySCF, 5 runs (3 to 16 atoms): 7 to 362 s each on 4 vCPUs (AMD EPYC).", "search by a learned potential (OrbMol-v2) plus a model of solvation (16 atoms): 562 s on 16 vCPUs (AMD EPYC)."]}